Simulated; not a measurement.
{"formula": "Sc2PtIn", "space_group": "P4/mmm", "property": "electric field gradients and quadrupole couplings", "method": {"name": "r²SCAN", "program": "dft", "known_error": "These runs use's own PAW data, which differ from the ground state's."}, "notes": ["The gradients are for atoms at rest. Vzz is the tensor's principal value of largest size. A coupling is the size of eQVzz/h, for the isotope's tabulated quadrupole moment Q (Stone, IAEA, INDC(NDS)-0833, 2021).", "Spin–orbit coupling is left out, which can move the gradients at and beside Pt and In. In our tests it moved some heavy elements' by next to nothing, and Bi's in Bi₂Se₃ by over half.", "We haven't compared a gradient at Pt with measurement, so the known error doesn't cover it."], "caution": "Some of these results are doubtful; see the notes after them.", "structure": {"cell": {"a": 3.32, "c": 7.32}, "sites": [["Sc", "2g", 0, 0, 0.2171], ["Pt", "1c", 0.5, 0.5, 0], ["In", "1d", 0.5, 0.5, 0.5]], "relaxed_in": "r²SCAN", "starting_structure": "a calculated one from the Alexandria database"}, "values": {"sites": {"Sc": {"Vzz_1e21_V_per_m2": 0.94, "asymmetry": 0.0, "isotope": "45Sc", "quadrupole_coupling_size_MHz": 4.97, "highest_NQR_line_MHz": 1.07}, "Pt": {"Vzz_1e21_V_per_m2": 3.64, "asymmetry": 0.0, "Vzz_axis": "along c"}, "In": {"Vzz_1e21_V_per_m2": -5.95, "asymmetry": 0.0, "isotope": "115In", "quadrupole_coupling_size_MHz": 111, "highest_NQR_line_MHz": 18.5}}}, "ground_state": {"method": "r²SCAN", "program": "dft", "energy_above_hull_meV_per_atom": 52, "magnetic_order": "none"}, "notes_on_the_results": {"notes": ["By Löwdin's projections in the DFT code, Pt's d orbitals hold 9.03 electrons, and dxy + dx²−y² − (dxz + dyz)/2 − dz² is −0.03, with z along the axis of Vzz. These counts move charge from anions to cations, so they compare only between sites with like neighbours, and to about 0.03 electron. A positive imbalance makes Vzz more positive, but uneven p orbitals, which aren't counted, often outweigh it.", "The gradient at Pt is what is left of large parts that cancel.", "At Sc and In, a coarser mesh of k-points may change the gradient by up to a quarter, or by 0.04 × 10²¹ V/m² where it is small."]}, "run_times": {"this_property": ["r²SCAN single point with electric field gradients (4 atoms, 12,500 k-points): 49 s on 4 vCPUs (Intel Xeon).", "r²SCAN single point with electric field gradients on a coarser k-mesh as a check (4 atoms, 5,054 k-points): 32 s on 4 vCPUs (Intel Xeon).", "r²SCAN single point (4 atoms, 2,700 k-points): 17 s on 4 vCPUs (AMD EPYC).", "Together these used 6.5 vCPU-minutes."]}}